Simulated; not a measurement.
{"formula": "SrGa4O7", "space_group": "C2/c", "property": "core-level binding energy in X-ray photoemission", "of": {"line": "Sr 3d5/2"}, "method": {"name": "HSE06 without the valence electrons' spin–orbit coupling, with a core electron taken out of one atom in a supercell of 48 atoms, and the valence electrons relaxed (ΔSCF)", "program": "dft", "known_error": "In our tests without moments, this calculation in HSE06 put 15 measured lines of elements past Ti too low by 0.4 to 2.8 eV, so only differences between one element's crystals should be set against measurements."}, "notes": ["The hole leaves the supercell charged. The DFT code adds 0.75 eV for its periodic images, with the electrons' permittivity of 3.1 to 3.2 that it gives in r²SCAN.", "Counted from the valence band's top, an energy tells as much of that top as of the atom's charge, and a spectrum that is counted from the Fermi level would lie higher.", "The energies are the calculation's own, with no measured line to set their scale. In the supercell, the DFT code's search for a lower state of the electrons was off. Satellites, vibrations and surfaces are left out.", "The remaining notes are on the crystal's structure and ground state.", "The gap in r²SCAN is typically 20 to 30% too narrow, by our tests."], "structure": {"cell": {"a": 13.488, "b": 9.214, "c": 5.712, "beta": 105.81}, "sites": [["Sr", "4e", 0, 0.1869, 0.25], ["Ga", "8f", 0.1195, 0.4396, 0.7595], ["Ga", "8f", 0.1684, 0.0881, 0.7971], ["O", "4e", 0, 0.4651, 0.25], ["O", "8f", 0.1163, 0.0456, 0.053], ["O", "8f", 0.1205, 0.2576, 0.6466], ["O", "8f", 0.1887, 0.4375, 0.0946]], "relaxed_in": "r²SCAN", "starting_structure": "a measured one from the Crystallography Open Database"}, "values": {"binding_energy_from_the_valence_band_top_eV": 129.45, "counted_from": "the valence band's top"}, "ground_state": {"method": "r²SCAN", "program": "dft", "energy_above_hull_meV_per_atom": 4, "magnetic_order": "none"}, "notes_on_the_results": {"notes": ["The same calculation in plain r²SCAN gives 131.60 eV. Part of that difference is the core's own, and alike in all of the element's crystals."]}, "run_times": {"this_property": ["HSE06 single point (24 atoms, 18 k-points): 66 s on 16 vCPUs (AMD EPYC).", "r²SCAN DFPT permittivity and Born charges with their ground state (24 atoms, 32 k-points, 192-point k-mesh for the field's response in a reduced basis): 3.2 min on 16 vCPUs (AMD EPYC).", "pydefect, image-charge correction: 1 s on 4 vCPUs (AMD EPYC).", "HSE06 ΔSCF core-level binding energy from a ground state and a spin-polarised core-hole run (48 atoms, 9 k-points): 7.7 min on 16 vCPUs (AMD EPYC).", "r²SCAN single point (24 atoms, 18 k-points): 15 s on 4 vCPUs (Intel Xeon).", "r²SCAN ΔSCF core-level binding energy from a ground state and a spin-polarised core-hole run (48 atoms, 9 k-points): 30 s on 16 vCPUs (AMD EPYC).", "Together these used 3.4 vCPU-hours."]}}